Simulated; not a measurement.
{"formula": "Yb4As2O", "space_group": "I4/mmm", "property": "Seebeck coefficient against doping and temperature", "of": {"carriers": "electrons"}, "method": {"name": "Boltzmann equation at a constant relaxation time, on r²SCAN's bands with spin–orbit coupling", "program": "The DFT code and BoltzTraP2 26.3.1", "known_error": "In our tests on six undoped semimetals at 300 K, it had the wrong sign in four, and missed the measured coefficients by 9 to 177 μV/K. In later tests with the DFT code on ScAs and WSi₂, whose bands overlap by over 1 eV, it had the right signs, and missed their small coefficients by up to 7 μV/K. In our tests on 18 doped crystals with gaps under 1 eV in r²SCAN, it missed 76 measured coefficients by 24 μV/K in the median, and nine in ten by under 100."}, "notes": ["BoltzTraP2 interpolated the bands from 365 k-points that symmetry leaves distinct, and misses further points near the edges by about 1 meV.", "Each mass is that of one parabolic band with as many electrons and the same conductivity or Seebeck coefficient. Those are of the electrons alone, and count the undoped crystal's own among them.", "The values without an axis are for grains of all orientations side by side.", "While one sign of carrier conducts, the coefficient depends on how the relaxation time changes with energy, and not on its length. The second set of values has scattering in proportion to the density of states, which in doped crystals missed measurements by more, nearly always falling short, and sometimes had the wrong sign. Among undoped semimetals it had the measured sign in CoSi, NbP, NbAs, TaAs and ScAs, but on r²SCAN's bands not in Fe₂VAl.", "Doping only moves the Fermi level in the static crystal's bands, which is crude at 10²¹ per cm³. Phonon drag and polarons are left out, and whether the crystal can be so doped or so heated isn't calculated.", "The remaining notes are on the crystal's structure and ground state.", "r²SCAN binds trivalent Yb too weakly, by about 0.6 eV for each Yb atom beyond its usual error, and divalent YbCl₂ by 0.4, in our tests against measurement."], "caution": "Some of these results are doubtful; see the notes after them.", "structure": {"cell": {"a": 4.504, "c": 15.134}, "sites": [["Yb", "4c", 0, 0.5, 0], ["Yb", "4e", 0, 0, 0.1717], ["As", "4e", 0, 0, 0.3644], ["O", "2a", 0, 0, 0]], "relaxed_in": "r²SCAN", "starting_structure": "a calculated one from the Materials Project"}, "values": {"net_doping_per_cm3": [1e+18, 1e+19, 1e+20, 1e+21], "seebeck_coefficient_microvolt_per_K": {"300 K": [-104, -103, -102, -71], "600 K": [-114, -114, -113, -96], "900 K": [-103, -103, -102, -93]}, "seebeck_coefficient_with_scattering_by_density_of_states_microvolt_per_K": {"300 K": [-122, -122, -117, -61], "600 K": [-98, -98, -96, -74], "900 K": [-71, -71, -70, -59]}, "seebeck_coefficient_by_axis_microvolt_per_K": {"a": {"300 K": [-112, -111, -109, -72], "600 K": [-117, -117, -115, -98], "900 K": [-105, -105, -104, -94]}, "c": {"300 K": [-64, -65, -68, -67], "600 K": [-102, -102, -101, -88], "900 K": [-94, -94, -94, -85]}}, "conductivity_over_relaxation_time_1e18_per_ohm_m_s": {"300 K": [14, 14, 15, 37], "600 K": [39, 39, 40, 53], "900 K": [68, 68, 69, 78]}, "conductivity_over_relaxation_time_by_axis_1e18_per_ohm_m_s": {"a": {"300 K": [18, 18, 19, 47], "600 K": [50, 50, 51, 68], "900 K": [87, 88, 89, 100]}, "c": {"300 K": [7.3, 7.4, 7.7, 16], "600 K": [17, 17, 17, 23], "900 K": [28, 28, 29, 32]}}, "undoped_seebeck_coefficient_microvolt_per_K": {"300 K": -104, "600 K": -115, "900 K": -103}, "undoped_seebeck_coefficient_with_scattering_by_density_of_states_microvolt_per_K": {"300 K": -122, "600 K": -98, "900 K": -71}, "undoped_seebeck_coefficient_by_axis_microvolt_per_K": {"a": {"300 K": -112, "600 K": -117, "900 K": -105}, "c": {"300 K": -64, "600 K": -102, "900 K": -95}}, "undoped_conductivity_over_relaxation_time_1e18_per_ohm_m_s": {"300 K": 14, "600 K": 39, "900 K": 68}, "undoped_conductivity_over_relaxation_time_by_axis_1e18_per_ohm_m_s": {"a": {"300 K": 18, "600 K": 50, "900 K": 87}, "c": {"300 K": 7.3, "600 K": 17, "900 K": 28}}, "undoped_carriers_of_each_sign_per_cm3": {"300 K": 3.4e+20, "600 K": 1.1e+21, "900 K": 2e+21}, "fermi_level_above_the_conduction_band_bottom_eV": {"300 K": [0.05, 0.05, 0.05, 0.13], "600 K": [0.12, 0.12, 0.12, 0.16], "900 K": [0.19, 0.19, 0.19, 0.22]}, "conductivity_mass_in_electron_masses": {"300 K": [0.77, 0.77, 0.77, 0.79], "600 K": [0.79, 0.79, 0.79, 0.79], "900 K": [0.85, 0.85, 0.86, 0.87]}, "seebeck_mass_in_electron_masses": {"300 K": [2.6, 2.6, 2.6, 2.5], "600 K": [2.4, 2.4, 2.4, 2.3], "900 K": [2.1, 2.1, 2.1, 2.0]}, "highest_power_factor_over_relaxation_time_1e10_W_per_m_K2_s": {"300 K": 19, "600 K": 51, "900 K": 72}, "doping_at_that_power_factor_per_cm3": {"300 K": 8e+20, "600 K": 1e+20, "900 K": 9e+16}, "seebeck_coefficient_at_that_power_factor_microvolt_per_K": {"300 K": -79, "600 K": -113, "900 K": -103}, "with_a_coefficient_of_at_least_100_microvolt_per_K": {"highest_power_factor_over_relaxation_time_1e10_W_per_m_K2_s": {"300 K": 17}, "doping_at_that_power_factor_per_cm3": {"300 K": 2e+20}, "seebeck_coefficient_at_that_power_factor_microvolt_per_K": {"300 K": -100}}, "overlap_of_these_bands_eV": 0.08}, "ground_state": {"method": "r²SCAN", "program": "dft", "energy_above_hull_meV_per_atom": 22, "magnetic_order": "none"}, "notes_on_the_results": {"notes": ["The undoped crystal's own electrons and holes change the coefficient by 10 μV/K or more up to 10²⁰ per cm³ at 300 K, up to 10²¹ at 600 K and up to 10²¹ at 900 K, and the second set's often at heavier doping and lower temperature too. Those values hang on the overlap, and on giving electrons and holes the same relaxation time. r²SCAN can close a real gap.", "The bands have an overlap of 0.08 eV, against an overlap of 0.13 eV without spin–orbit coupling. A narrow gap or an overlap can change much with the method, and these results with it. r²SCAN puts empty f bands too low and filled ones too high, so these results would be unreliable if the narrow f bands of Yb lay near a band edge, which this calculation doesn't tell.", "Within 0.3 eV of their bottom, the conduction bands have minima at a point near k = (0.12, 0, 1) (4 valleys), at the zone-boundary point k = (0.5, 0.5, 0) (2 valleys), at the zone-boundary point k = (0, 0, 1) (one valley, 0.09 eV higher) and at Γ (one valley, 0.23 eV higher). Here k is in the reciprocal axes of the conventional cell. Valleys with a barrier of under 15 meV between them count as one.", "If the real crystal has a gap, even HSE06 may leave it too narrow or closed, since the structure was relaxed without one, which can move the bonds that set it.", "The undoped values hang on the overlap, and the coefficient above all on the assumption that electrons and holes have the same relaxation time.", "The highest power factor is sought among the dopings of 10¹⁷ to 10²¹ per cm³ that give the coefficient the carriers' own sign, and leave the Fermi level within 0.5 eV of the overlap. At 900 K it is still rising at one of those limits. At 300 K its coefficient is under 100 μV/K in size, so the carriers' own conduction of heat would leave a poor thermoelectric.", "The remaining notes are on the crystal's structure and ground state.", "r²SCAN puts ytterbium's filled 4f states too high, which often closes a gap. In that functional the crystal's electrons nearly fill whole bands, so the real one may well be a semiconductor.", "Spin–orbit coupling takes the ground state's density of states at the Fermi level from 0.14 to 1.02 per eV per atom. So large a change may come from a sharp peak, and is then unreliable."]}, "run_times": {"this_property": ["r²SCAN+SOC single point with band energies, 4 runs (7 atoms, 400 k-points): from 18 s (bands at 30 k-points) to 38 s (bands at 200 k-points) on 16 vCPUs (AMD EPYC), summing to 1.7 min.", "BoltzTraP2, band interpolation and Boltzmann transport (7 atoms, 25 bands, 365 irreducible k-points): 22 s on 4 vCPUs (AMD EPYC).", "BoltzTraP2, band interpolation and search for valleys (7 atoms, 25 bands, 365 irreducible k-points): 22 s on 4 vCPUs (AMD EPYC).", "Together these used 30 vCPU-minutes."]}}